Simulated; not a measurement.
{"formula": "Cs2AgBiBr6", "space_group": "Fm-3m", "property": "the band gap as a Kohn–Sham gap plus an explicit derivative discontinuity", "method": {"name": "the GLLB-SC potential, starting from the crystal as relaxed in r²SCAN+rVV10", "program": "GPAW 26.7.0", "run_in": "GLLB-SC", "in_general": "Kuisma and colleagues' potential (2010) models exact exchange, and jumps when an electron is added. It runs self-consistently on the ground state's structure, in any antiferromagnetic order, without spin–orbit coupling. Against measured gaps (Tran and Blaha's list, 2017), at measured cells, ours err by 0.35 eV without bias for 29 common s–p semiconductors. They average 0.8 eV too high for 19 wide-gap insulators, and 0.9 too low for four copper(I) compounds. GPAW gives the levels and the discontinuity, and our own scripts find the band edges. Any check in JDFTx uses pseudopotentials from an atomic solver of our own, since it can't read GPAW's files."}, "values": {"band_gap_in_GLLB-SC_in_eV": 2.38, "excess_of_the_least_direct_gap_over_the_band_gap_in_GLLB-SC_in_eV": 1.02}, "structure": {"cell": {"a": 11.236}, "sites": [["Cs", "8c", 0.25, 0.25, 0.25], ["Ag", "4a", 0, 0, 0], ["Bi", "4b", 0.5, 0.5, 0.5], ["Br", "24e", 0.2472, 0, 0]], "relaxed_in": "r²SCAN+rVV10", "starting_structure": "a calculated one from the Materials Project"}, "notes_on_the_results": {"notes": ["Band gap in GLLB-SC, by GPAW, on the structure that r²SCAN+rVV10 gave: 2.38 eV, indirect, from X to L. The least direct gap is 3.40 eV, at a point near k = (0.72, 0.43, 0.3). Here k is in the reciprocal axes of the conventional cell.", "The Kohn–Sham levels lie 1.70 eV apart, and the derivative discontinuity raises the empty ones by 0.68 eV.", "Band gap in r²SCAN+rVV10 itself, by our DFT code in the ground state: 1.60 eV, indirect, from X to L."]}, "run_times": {"this_calculation": ["GPAW, GLLB-SC ground state and band-edge search (10 atoms, 3×3×3 k-mesh): 5.8 min on 16 vCPUs (AMD EPYC)."]}}